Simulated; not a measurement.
{"formula": "LaTiPd6", "space_group": "P4/mmm", "property": "Bader charges", "method": {"name": "r²SCAN, with Bader's analysis of the density", "program": "our DFT code", "known_error": "In our tests on over 100 crystals, our DFT code's and VASP's mean charges of an element differed by 0.01 e in the median, and by about 0.3 e at most, in perchlorates, where our DFT code's match a calculation with all the electrons."}, "notes": ["Sites are numbered by element in the order of the structure's list, and are given only where an element's atoms differ by 0.05 e or more.", "A Bader charge is not an oxidation state: in a salt it's usually smaller, and in an alloy it also counts how the atoms share the space.", "Our own script averages the atoms' charges, and gives any maximum of the density on a bond between two like atoms of a non-metal or metalloid to those atoms.", "Electrons between the atoms, as in an electride, count as an atom's unless the density has a maximum there."], "values": {"mean_charges_e": {"La": 1.44, "Ti": 1.58, "Pd": -0.5}, "charges_of_unlike_sites_e": {"Pd1": -0.54, "Pd2": -0.42, "Pd3": -0.52}, "mean_basin_volumes_Å3": {"La": 17.9, "Ti": 9.8, "Pd": 17.5}}, "structure": {"cell": {"a": 4.063, "c": 8.057}, "sites": [["La", "1a", 0, 0, 0], ["Ti", "1b", 0, 0, 0.5], ["Pd", "1c", 0.5, 0.5, 0], ["Pd", "1d", 0.5, 0.5, 0.5], ["Pd", "4i", 0, 0.5, 0.2743]], "relaxed_in": "r²SCAN", "starting_structure": "a calculated one from the Alexandria database"}, "ground_state": {"method": "r²SCAN", "program": "our DFT code", "energy_above_hull_meV_per_atom": 25, "magnetic_order": "none"}, "run_times": {"this_property": ["Our DFT code, r²SCAN single point with Bader charges (8 atoms, 648 k-points): 19 s on 4 vCPUs (AMD EPYC)."]}}